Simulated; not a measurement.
{"series": "Selective deposition: a layer of NMe₃ [trimethylamine] on each surface", "what_changes": "the surface", "about": "These values are gathered from the members' own records, and the series may have further members that aren't given here. A pair of members is compared in the methods that have both. The methods disagree on it if two put it in opposite orders, each by more than any stated margin, and it's otherwise too close to tell if one is within that margin. Signs are counted likewise. A percentage is null where the mean size is within the margin. Agreement between methods doesn't show that they're right.", "quantities": [{"quantity": "the energy of adding the first molecule, in eV", "methods_and_checks": [{"for": ["amorphous Al₂O₃ with 7.2 OH per nm²", "amorphous HfO₂ with 6.7 OH per nm²"], "about": "Plane-wave PAW DFT on slabs in the DFT code, with no zero-point terms. Learned potentials proposed the packings, r²SCAN+rVV10 relaxed them, and any other method is a single point on those. Each energy is that of its own equation, and the full layer is by our own criterion. A lower packing may exist. This method's transition states missed our check against measurements: r²SCAN+rVV10 put 18 of 19, mostly of small molecules on silicon and metals, lower against the gas than experiments do, and was off by 0.38 eV on average (76% of their mean size, or 3.7 decades in a rate at 250 °C), and rev-vdW-DF2 by 0.30 eV (59%). A second check judged r²SCAN+rVV10's mean errors by pass marks that we fixed beforehand. Its measurements are mostly of small molecules, and its desorptions mostly of weakly bound ones, near 200 K. The 55 free-energy barriers to desorption from metals were 22% off, mostly too high, which passes, but is no better than guessing one value for all (rev-vdW-DF2 was 30% off, mostly too low, and misses). Without Au and Ag r²SCAN+rVV10's error is 32%, which would miss. The 31 on bare oxides and graphite were 18% off, which passes (rev-vdW-DF2 was 29% off, and misses). The 20 prefactors of desorption were 1.5 decades off, mostly too high, which only just passes, but is no better than guessing one value for all. The 16 free-energy barriers to a first reaction on metals were 26% off, mostly too low, which misses (rev-vdW-DF2 was 26% off, mostly too low, and misses). The 14 free-energy barriers to a layer's decomposition on metals were 51% off, mostly too high, which misses, and is no better than guessing one value for all (rev-vdW-DF2 was 50% off, and misses). The worst was four times too high, in a perfect layer that left its fragments no free site, and 3 more layers gave no value. The 10 chances that a precursor reacts at a collision were 4.2 decades off, too high in 8, which misses, and is no better than guessing one value for all (rev-vdW-DF2 was 4.0 decades off, too high in 8, and misses). About half of those references are our estimates from the dose that saturates a face, whereas the calculation is for its best site. The 12 chances that H₂ or CH₄ reacts at a collision with a metal were 1.6 decades off, too high in 12, which passes (rev-vdW-DF2 was 1.0 decades off, too high in 10, and passes). The 43 full layers' densities were 27% off, which misses. On metals the outcome was right for 42 of 43 molecules that react on heating, and 18 of 27 that leave whole, which misses. Another 5 of its slowest cases hadn't ended. No rate was checked for a precursor of Mo, Ru or Hf, on a native oxide, or for any precursor on a layer. These are calculated steps on ideal slabs, and no forecast of whether or where a film grows, even where the methods agree. A rule that we built on such steps called 22 of 50 published cases of selective deposition rightly (44%), where always saying “no selectivity” gets 25."}, {"for": ["bare Cu(111)", "bare Mo(110)", "bare Ru(0001)", "bare TiN(100)", "bare W(110)"], "about": "Plane-wave PAW DFT on slabs in the DFT code, with no zero-point terms. Learned potentials proposed the packings, r²SCAN+rVV10 relaxed them, and any other method is a single point on those. Each energy is that of its own equation, and the full layer is by our own criterion. A lower packing may exist. This method's transition states missed our check against measurements: r²SCAN+rVV10 put 18 of 19, mostly of small molecules on silicon and metals, lower against the gas than experiments do, and was off by 0.38 eV on average (76% of their mean size, or 3.7 decades in a rate at 250 °C), and rev-vdW-DF2 by 0.30 eV (59%). A second check judged r²SCAN+rVV10's mean errors by pass marks that we fixed beforehand. Its measurements are mostly of small molecules, and its desorptions mostly of weakly bound ones, near 200 K. The 55 free-energy barriers to desorption from metals were 22% off, mostly too high, which passes, but is no better than guessing one value for all (rev-vdW-DF2 was 30% off, mostly too low, and misses). Without Au and Ag r²SCAN+rVV10's error is 32%, which would miss. The 31 on bare oxides and graphite were 18% off, which passes (rev-vdW-DF2 was 29% off, and misses). The 20 prefactors of desorption were 1.5 decades off, mostly too high, which only just passes, but is no better than guessing one value for all. The 16 free-energy barriers to a first reaction on metals were 26% off, mostly too low, which misses (rev-vdW-DF2 was 26% off, mostly too low, and misses). The 14 free-energy barriers to a layer's decomposition on metals were 51% off, mostly too high, which misses, and is no better than guessing one value for all (rev-vdW-DF2 was 50% off, and misses). The worst was four times too high, in a perfect layer that left its fragments no free site, and 3 more layers gave no value. The 10 chances that a precursor reacts at a collision were 4.2 decades off, too high in 8, which misses, and is no better than guessing one value for all (rev-vdW-DF2 was 4.0 decades off, too high in 8, and misses). About half of those references are our estimates from the dose that saturates a face, whereas the calculation is for its best site. The 12 chances that H₂ or CH₄ reacts at a collision with a metal were 1.6 decades off, too high in 12, which passes (rev-vdW-DF2 was 1.0 decades off, too high in 10, and passes). The 43 full layers' densities were 27% off, which misses. On metals the outcome was right for 42 of 43 molecules that react on heating, and 18 of 27 that leave whole, which misses. Another 5 of its slowest cases hadn't ended. No rate was checked for a precursor of Mo, Ru or Hf, on a native oxide, or for any precursor on a layer. The agreement is also counted without RPBE, for lack of a dispersion term. These are calculated steps on ideal slabs, and no forecast of whether or where a film grows, even where the methods agree. A rule that we built on such steps called 22 of 50 published cases of selective deposition rightly (44%), where always saying “no selectivity” gets 25."}], "members": [{"member": "amorphous Al₂O₃ with 7.2 OH per nm²", "note": "NMe₃ → NMe₃*, up to 0.9 per nm². Its own record lists a doubt.", "r²SCAN+rVV10": -1.41, "rev-vdW-DF2": -1.3, "optB88-vdW": -1.47, "HSE06-D3(BJ)": -1.35, "ωB97M-V": -1.5}, {"member": "amorphous HfO₂ with 6.7 OH per nm²", "note": "NMe₃ → NMe₃*, up to 1.7 per nm². Its own record lists a doubt.", "r²SCAN+rVV10": -1.22, "rev-vdW-DF2": -1.0, "optB88-vdW": -1.2, "HSE06-D3(BJ)": -1.22, "ωB97M-V": -1.31}, {"member": "bare Cu(111)", "note": "NMe₃ → C₃H₈N* + ½ H₂ (scission of one of its C–H bonds), up to 2.7 per nm². Its own record lists a doubt.", "r²SCAN+rVV10": -0.06, "rev-vdW-DF2": 0.21, "optB88-vdW": 0.18, "RPBE": 1.33}, {"member": "bare Mo(110)", "note": "NMe₃ → C₃H₈N* + ½ H₂ (scission of one of its C–H bonds), up to 3.3 per nm². Its own record lists a doubt.", "r²SCAN+rVV10": -1.44, "rev-vdW-DF2": -1.29, "optB88-vdW": -1.25, "RPBE": -0.09}, {"member": "bare Ru(0001)", "note": "NMe₃ → C₃H₈N* + ½ H₂ (scission of one of its C–H bonds), up to 3.2 per nm².", "r²SCAN+rVV10": -1.31, "rev-vdW-DF2": -1.11, "optB88-vdW": -1.06, "RPBE": 0.21}, {"member": "bare TiN(100)", "note": "NMe₃ → C₃H₈N* + ½ H₂ (scission of one of its C–H bonds on the face's metal atoms), up to 2.8 per nm². Its own record lists a doubt.", "r²SCAN+rVV10": -0.42, "rev-vdW-DF2": -0.22, "optB88-vdW": -0.37, "RPBE": 0.84}, {"member": "bare W(110)", "note": "NMe₃ → C₃H₈N* + ½ H₂ (scission of one of its C–H bonds), up to 3.4 per nm². Its own record lists a doubt.", "r²SCAN+rVV10": -1.5, "rev-vdW-DF2": -1.31, "optB88-vdW": -1.27, "RPBE": -0.13}], "agreement": {"margin": 0.03, "all methods but RPBE": {"on_each_member's_sign": {"agree": 6, "disagree": 1}, "on_each_pair's_order": {"agree": 17, "disagree": 2, "too_close_to_tell": 2}}, "all methods": {"on_each_member's_sign": {"agree": 4, "disagree": 3}, "on_each_pair's_order": {"agree": 17, "disagree": 2, "too_close_to_tell": 2}}, "rev-vdW-DF2 against r²SCAN+rVV10": {"on_each_member's_sign": {"agree": 6, "disagree": 1}, "on_each_pair's_order": {"agree": 18, "disagree": 0, "too_close_to_tell": 3}, "mean_difference": 0.191, "mean_absolute_difference_as_percent_of_the_mean_size": 18.2, "mean_absolute_difference_in_changes_between_members_as_percent_of_their_mean_size": 9.6}, "optB88-vdW against r²SCAN+rVV10": {"on_each_member's_sign": {"agree": 6, "disagree": 1}, "on_each_pair's_order": {"agree": 17, "disagree": 2, "too_close_to_tell": 2}, "mean_difference": 0.131, "mean_absolute_difference_as_percent_of_the_mean_size": 14.1, "mean_absolute_difference_in_changes_between_members_as_percent_of_their_mean_size": 23.7}, "HSE06-D3(BJ) against r²SCAN+rVV10": {"on_each_member's_sign": {"agree": 2, "disagree": 0}, "on_each_pair's_order": {"agree": 1, "disagree": 0}, "mean_difference": 0.03, "mean_absolute_difference_as_percent_of_the_mean_size": 2.3, "mean_absolute_difference_in_changes_between_members_as_percent_of_their_mean_size": 31.6}, "ωB97M-V against r²SCAN+rVV10": {"on_each_member's_sign": {"agree": 2, "disagree": 0}, "on_each_pair's_order": {"agree": 1, "disagree": 0}, "mean_difference": -0.09, "mean_absolute_difference_as_percent_of_the_mean_size": 6.8, "mean_absolute_difference_in_changes_between_members_as_percent_of_their_mean_size": 0.0}, "RPBE against r²SCAN+rVV10": {"on_each_member's_sign": {"agree": 2, "disagree": 3}, "on_each_pair's_order": {"agree": 10, "disagree": 0}, "mean_difference": 1.38, "mean_absolute_difference_as_percent_of_the_mean_size": 145.7, "mean_absolute_difference_in_changes_between_members_as_percent_of_their_mean_size": 14.4}}}, {"quantity": "the mean energy of adding a molecule, up to the full layer, in eV", "methods_and_checks": [{"for": ["amorphous Al₂O₃ with 7.2 OH per nm²", "amorphous HfO₂ with 6.7 OH per nm²"], "about": "Plane-wave PAW DFT on slabs in the DFT code, with no zero-point terms. Learned potentials proposed the packings, r²SCAN+rVV10 relaxed them, and any other method is a single point on those. Each energy is that of its own equation, and the full layer is by our own criterion. A lower packing may exist. This method's transition states missed our check against measurements: r²SCAN+rVV10 put 18 of 19, mostly of small molecules on silicon and metals, lower against the gas than experiments do, and was off by 0.38 eV on average (76% of their mean size, or 3.7 decades in a rate at 250 °C), and rev-vdW-DF2 by 0.30 eV (59%). A second check judged r²SCAN+rVV10's mean errors by pass marks that we fixed beforehand. Its measurements are mostly of small molecules, and its desorptions mostly of weakly bound ones, near 200 K. The 55 free-energy barriers to desorption from metals were 22% off, mostly too high, which passes, but is no better than guessing one value for all (rev-vdW-DF2 was 30% off, mostly too low, and misses). Without Au and Ag r²SCAN+rVV10's error is 32%, which would miss. The 31 on bare oxides and graphite were 18% off, which passes (rev-vdW-DF2 was 29% off, and misses). The 20 prefactors of desorption were 1.5 decades off, mostly too high, which only just passes, but is no better than guessing one value for all. The 16 free-energy barriers to a first reaction on metals were 26% off, mostly too low, which misses (rev-vdW-DF2 was 26% off, mostly too low, and misses). The 14 free-energy barriers to a layer's decomposition on metals were 51% off, mostly too high, which misses, and is no better than guessing one value for all (rev-vdW-DF2 was 50% off, and misses). The worst was four times too high, in a perfect layer that left its fragments no free site, and 3 more layers gave no value. The 10 chances that a precursor reacts at a collision were 4.2 decades off, too high in 8, which misses, and is no better than guessing one value for all (rev-vdW-DF2 was 4.0 decades off, too high in 8, and misses). About half of those references are our estimates from the dose that saturates a face, whereas the calculation is for its best site. The 12 chances that H₂ or CH₄ reacts at a collision with a metal were 1.6 decades off, too high in 12, which passes (rev-vdW-DF2 was 1.0 decades off, too high in 10, and passes). The 43 full layers' densities were 27% off, which misses. On metals the outcome was right for 42 of 43 molecules that react on heating, and 18 of 27 that leave whole, which misses. Another 5 of its slowest cases hadn't ended. No rate was checked for a precursor of Mo, Ru or Hf, on a native oxide, or for any precursor on a layer. These are calculated steps on ideal slabs, and no forecast of whether or where a film grows, even where the methods agree. A rule that we built on such steps called 22 of 50 published cases of selective deposition rightly (44%), where always saying “no selectivity” gets 25."}, {"for": ["bare Cu(111)", "bare Mo(110)", "bare Ru(0001)", "bare TiN(100)", "bare W(110)"], "about": "Plane-wave PAW DFT on slabs in the DFT code, with no zero-point terms. Learned potentials proposed the packings, r²SCAN+rVV10 relaxed them, and any other method is a single point on those. Each energy is that of its own equation, and the full layer is by our own criterion. A lower packing may exist. This method's transition states missed our check against measurements: r²SCAN+rVV10 put 18 of 19, mostly of small molecules on silicon and metals, lower against the gas than experiments do, and was off by 0.38 eV on average (76% of their mean size, or 3.7 decades in a rate at 250 °C), and rev-vdW-DF2 by 0.30 eV (59%). A second check judged r²SCAN+rVV10's mean errors by pass marks that we fixed beforehand. Its measurements are mostly of small molecules, and its desorptions mostly of weakly bound ones, near 200 K. The 55 free-energy barriers to desorption from metals were 22% off, mostly too high, which passes, but is no better than guessing one value for all (rev-vdW-DF2 was 30% off, mostly too low, and misses). Without Au and Ag r²SCAN+rVV10's error is 32%, which would miss. The 31 on bare oxides and graphite were 18% off, which passes (rev-vdW-DF2 was 29% off, and misses). The 20 prefactors of desorption were 1.5 decades off, mostly too high, which only just passes, but is no better than guessing one value for all. The 16 free-energy barriers to a first reaction on metals were 26% off, mostly too low, which misses (rev-vdW-DF2 was 26% off, mostly too low, and misses). The 14 free-energy barriers to a layer's decomposition on metals were 51% off, mostly too high, which misses, and is no better than guessing one value for all (rev-vdW-DF2 was 50% off, and misses). The worst was four times too high, in a perfect layer that left its fragments no free site, and 3 more layers gave no value. The 10 chances that a precursor reacts at a collision were 4.2 decades off, too high in 8, which misses, and is no better than guessing one value for all (rev-vdW-DF2 was 4.0 decades off, too high in 8, and misses). About half of those references are our estimates from the dose that saturates a face, whereas the calculation is for its best site. The 12 chances that H₂ or CH₄ reacts at a collision with a metal were 1.6 decades off, too high in 12, which passes (rev-vdW-DF2 was 1.0 decades off, too high in 10, and passes). The 43 full layers' densities were 27% off, which misses. On metals the outcome was right for 42 of 43 molecules that react on heating, and 18 of 27 that leave whole, which misses. Another 5 of its slowest cases hadn't ended. No rate was checked for a precursor of Mo, Ru or Hf, on a native oxide, or for any precursor on a layer. The agreement is also counted without RPBE, for lack of a dispersion term. These are calculated steps on ideal slabs, and no forecast of whether or where a film grows, even where the methods agree. A rule that we built on such steps called 22 of 50 published cases of selective deposition rightly (44%), where always saying “no selectivity” gets 25."}], "members": [{"member": "amorphous Al₂O₃ with 7.2 OH per nm²", "note": "NMe₃ → NMe₃*, up to 0.9 per nm². Its own record lists a doubt.", "r²SCAN+rVV10": -1.41, "rev-vdW-DF2": -1.3, "optB88-vdW": -1.47, "HSE06-D3(BJ)": -1.35, "ωB97M-V": -1.5}, {"member": "amorphous HfO₂ with 6.7 OH per nm²", "note": "NMe₃ → NMe₃*, up to 1.7 per nm². Its own record lists a doubt.", "r²SCAN+rVV10": -0.97, "rev-vdW-DF2": -0.78, "optB88-vdW": -0.98, "HSE06-D3(BJ)": -0.96, "ωB97M-V": -1.06}, {"member": "bare Cu(111)", "note": "NMe₃ → C₃H₈N* + ½ H₂ (scission of one of its C–H bonds), up to 2.7 per nm². Its own record lists a doubt.", "r²SCAN+rVV10": 0.08, "rev-vdW-DF2": 0.33, "optB88-vdW": 0.29, "RPBE": 1.54}, {"member": "bare Mo(110)", "note": "NMe₃ → C₃H₈N* + ½ H₂ (scission of one of its C–H bonds), up to 3.3 per nm². Its own record lists a doubt.", "r²SCAN+rVV10": -1.06, "rev-vdW-DF2": -0.93, "optB88-vdW": -0.91, "RPBE": 0.35}, {"member": "bare Ru(0001)", "note": "NMe₃ → C₃H₈N* + ½ H₂ (scission of one of its C–H bonds), up to 3.2 per nm².", "r²SCAN+rVV10": -0.95, "rev-vdW-DF2": -0.75, "optB88-vdW": -0.72, "RPBE": 0.69}, {"member": "bare TiN(100)", "note": "NMe₃ → C₃H₈N* + ½ H₂ (scission of one of its C–H bonds on the face's metal atoms), up to 2.8 per nm². Its own record lists a doubt.", "r²SCAN+rVV10": -0.46, "rev-vdW-DF2": -0.26, "optB88-vdW": -0.45, "RPBE": 0.9}, {"member": "bare W(110)", "note": "NMe₃ → C₃H₈N* + ½ H₂ (scission of one of its C–H bonds), up to 3.4 per nm². Its own record lists a doubt.", "r²SCAN+rVV10": -1.11, "rev-vdW-DF2": -0.92, "optB88-vdW": -0.88, "RPBE": 0.39}], "agreement": {"margin": 0.03, "all methods but RPBE": {"on_each_member's_sign": {"agree": 7, "disagree": 0}, "on_each_pair's_order": {"agree": 17, "disagree": 2, "too_close_to_tell": 2}}, "all methods": {"on_each_member's_sign": {"agree": 3, "disagree": 4}, "on_each_pair's_order": {"agree": 17, "disagree": 3, "too_close_to_tell": 1}}, "rev-vdW-DF2 against r²SCAN+rVV10": {"on_each_member's_sign": {"agree": 7, "disagree": 0}, "on_each_pair's_order": {"agree": 19, "disagree": 0, "too_close_to_tell": 2}, "mean_difference": 0.181, "mean_absolute_difference_as_percent_of_the_mean_size": 21.0, "mean_absolute_difference_in_changes_between_members_as_percent_of_their_mean_size": 9.7}, "optB88-vdW against r²SCAN+rVV10": {"on_each_member's_sign": {"agree": 7, "disagree": 0}, "on_each_pair's_order": {"agree": 17, "disagree": 2, "too_close_to_tell": 2}, "mean_difference": 0.109, "mean_absolute_difference_as_percent_of_the_mean_size": 14.9, "mean_absolute_difference_in_changes_between_members_as_percent_of_their_mean_size": 26.4}, "HSE06-D3(BJ) against r²SCAN+rVV10": {"on_each_member's_sign": {"agree": 2, "disagree": 0}, "on_each_pair's_order": {"agree": 1, "disagree": 0}, "mean_difference": 0.035, "mean_absolute_difference_as_percent_of_the_mean_size": 2.9, "mean_absolute_difference_in_changes_between_members_as_percent_of_their_mean_size": 11.4}, "ωB97M-V against r²SCAN+rVV10": {"on_each_member's_sign": {"agree": 2, "disagree": 0}, "on_each_pair's_order": {"agree": 1, "disagree": 0}, "mean_difference": -0.09, "mean_absolute_difference_as_percent_of_the_mean_size": 7.6, "mean_absolute_difference_in_changes_between_members_as_percent_of_their_mean_size": 0.0}, "RPBE against r²SCAN+rVV10": {"on_each_member's_sign": {"agree": 1, "disagree": 4}, "on_each_pair's_order": {"agree": 9, "disagree": 1}, "mean_difference": 1.47, "mean_absolute_difference_as_percent_of_the_mean_size": 201.4, "mean_absolute_difference_in_changes_between_members_as_percent_of_their_mean_size": 21.8}}}]}